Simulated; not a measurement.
{"formula": "AgI", "space_group": "F-43m", "property": "dielectric response", "method": {"name": "r²SCAN perturbation theory for the field, and r²SCAN+rVV10 finite displacements for the vibrations, at 0 K", "program": "dft", "known_error": "In our tests against measurements, in r²SCAN, electronic permittivities under 5, in transition metals' compounds, were typically 10% off (4 crystals), and static ones under 20 were 4% off (85, mostly measured at room temperature)."}, "notes": ["The indices and the reflectance, at normal incidence, hold well below the gap and above the vibrations, and the polarisability is by Clausius and Mossotti's relation.", "The listed frequencies are harmonic, at Γ and transverse, with each degenerate set given once. Stability away from Γ wasn't calculated.", "The static permittivity is for a cell that keeps its shape, so it leaves out any part from a piezoelectric strain.", "The values leave out spin–orbit coupling.", "The remaining notes are on the crystal's structure and ground state.", "A real form can lie above another if it is made at high pressure or temperature. DFT can also misrank two forms, as r²SCAN puts rutile above anatase, and hcp Co above bcc.", "r²SCAN+rVV10 puts Cu's and Ag's filled d levels too high, so such a compound's gap is typically 1 to 2 eV too narrow, and can close.", "With spin–orbit coupling a gap in r²SCAN+rVV10 is usually too narrow, so it needn't be nearer the real one than the gap without."], "values": {"static_permittivity": 6.35, "electronic_permittivity": 4.71, "ionic_permittivity": 1.64, "refractive_index": 2.17, "principal_refractive_indices": [2.171, 2.171, 2.171], "birefringence": 0.0, "reflectance_below_the_gap": 0.136, "electronic_polarisability_Å3_per_formula_unit": 9.14, "static_permittivity_tensor": [[6.35, 0, 0], [0, 6.35, 0], [0, 0, 6.35]], "electronic_permittivity_tensor": [[4.71, 0, 0], [0, 4.71, 0], [0, 0, 4.71]], "born_charges_e": [{"site": "Ag", "mean": 1.2}, {"site": "I", "mean": -1.2}], "infrared_active_frequencies_cm-1": [104], "permittivity_that_each_adds": [1.64], "other_optical_frequencies_cm-1": [], "highest_polar_longitudinal_frequency_cm-1": 120}, "measured": ["Measured: electronic permittivity 4.9 (zincblende).", "Measured on AgI (P63mc): highest zone-centre phonon 112 cm⁻¹ (nanostructure, Raman scattering).", "Measured: refractive index 2.22 (sphalerite, at 589 nm).", "Measured on AgI (iodyrite, P63mc): size of the birefringence 0.01 (single crystal, at 589 nm).", "Measured: static permittivity 10 (sphalerite).", "Measured on AgI (β, wurtzite, P63mc): zone-centre LO phonon 124 cm⁻¹ (single crystal, E1)."], "structure": {"cell": {"a": 6.518}, "sites": [["Ag", "4a", 0, 0, 0], ["I", "4c", 0.25, 0.25, 0.25]], "relaxed_in": "r²SCAN+rVV10", "starting_structure": "a measured one from the Crystallography Open Database"}, "ground_state": {"method": "r²SCAN+rVV10", "program": "dft", "energy_above_hull_meV_per_atom": 22, "magnetic_order": "none"}, "notes_on_the_results": {"notes": ["The ions' part of the static permittivity comes from the vibration at 104 cm⁻¹, whose kinetic energy is 54% Ag and 46% I.", "The remaining notes are on the crystal's structure and ground state.", "The crystal lies 22 meV per atom above another structure of this formula, one from the Materials Project in space group P6_3mc."]}, "run_times": {"this_property": ["r²SCAN+rVV10 finite-difference Γ-point phonons with their ground state (2 atoms, 6×6×6 k-mesh): 13 s on 4 vCPUs (AMD EPYC).", "r²SCAN DFPT permittivity and Born charges with their ground state (2 atoms, 6×6×6 k-mesh, 8×8×8 k-mesh for the density and further k-points of its own for the field's response): 17 s on 4 vCPUs (AMD EPYC).", "Together these used 2.0 vCPU-minutes."]}}